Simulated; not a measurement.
{"formula": "ZrSi", "space_group": "Pnma", "property": "vacancy", "of": {"defect": "Si vacancy", "charge": 0}, "method": {"name": "r²SCAN supercell, relaxed in a fixed cell", "program": "dft", "known_error": "In 25 pure metals the vacancy's energy was 0.3 eV from the measured one on average and up to 1.1 eV off; no alloy or metallic compound was checked, and of magnetic compounds only two oxides, whose O vacancies were 0.3 and 0.9 eV too high."}, "notes": ["It is in a supercell of 48 atoms that repeats every 9.6 Å.", "In the compound the chemical potential of Si is at most its element's, and wherever it is lower, the vacancy costs less by as much."], "caution": "Some of these results are doubtful; see the notes after them.", "structure": {"cell": {"a": 7.006, "b": 3.794, "c": 5.317}, "sites": [["Zr", "4c", 0.1755, 0.25, 0.125], ["Si", "4c", 0.0428, 0.25, 0.637]], "relaxed_in": "r²SCAN", "starting_structure": "a calculated one from the Materials Project"}, "values": {"formation_energy_with_its_atom_put_in_its_element_eV": 2.9, "the_same_with_no_atom_moved_eV": 3.01, "element_as": "Si (space group Fd-3m)", "change_of_net_moment_muB": null}, "ground_state": {"method": "r²SCAN", "program": "dft", "energy_above_hull_meV_per_atom": 0, "magnetic_order": "none"}, "notes_on_the_results": {"notes": ["Relaxing moves the nearest atoms: 2 Si by 0.09 Å inwards on average; 7 Zr by 0.01 Å outwards on average.", "A learned potential (PET-OMat) gave DFT its first guess, and found no other low minimum by pushing the atoms around this vacancy.", "It came out with a moment of 0.7 μB, which isn't settled, since r²SCAN gives false moments to some non-magnetic metals."]}, "run_times": {"this_property": ["The learned potential PET-OMat, relaxations of a supercell with a vacancy (47 atoms, 1 defect position): 21 s on 16 vCPUs (Intel Xeon).", "r²SCAN relaxation in a fixed cell, 3 runs (24 k-points): from 34 s (48 atoms, 4 steps) to 2.7 min (47 atoms, spin-polarised, 4 steps) on 16 vCPUs (AMD EPYC), summing to 4.1 min.", "r²SCAN single point, 4 runs (47 atoms, spin-polarised): from 76 s (24 k-points) to 8.3 min (180 k-points) on 16 vCPUs (AMD EPYC), summing to 13 min.", "r²SCAN single point, 2 runs (8 atoms): 8 s (144 k-points) and 62 s (1,080 k-points) on 4 vCPUs (Intel Xeon 6975P-C).", "Together these used 4.7 vCPU-hours.", "Its runs, timed or not, include those on the perfect crystal, but not any shared ones behind its element's energy."]}}